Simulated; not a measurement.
{"title": "Hf dissolved in Ru", "series": ["Guests in Ru, on the host's site", "Hf in elemental metals, on the host's site"], "method": "Plane-wave PAW DFT in our DFT code, in a neutral periodic cell of the ideal crystal, of fixed size, at 0 K, with no zero-point energy or spin–orbit coupling. The learned potential PET-OMat-S 1.0 proposed starting structures, and gives none of the values. r²SCAN relaxed them with quicker settings: a 3×3×2 k-mesh, a smearing of 0.2 eV, coarser grids, larger cores for a host's late metals, and plane waves that fade out around 390 eV. r²SCAN's energies are single points at those structures, on a 6×6×5 mesh (interpolated from a coarser one) with that cutoff at 450 eV and a search for lower electronic and magnetic states, and are extrapolated from a smearing of 0.1 eV to none. PBEsol, RPBE and optB86b-vdW gave single points on the coarse mesh, with spin only where r²SCAN has moments and with those structures stretched to each one's own lattice, and take r²SCAN's correction for the mesh.", "definitions": "A solution energy is that of putting one guest atom in the crystal, and is positive where that costs energy. The guest comes from hexagonal close-packed Hf. A removed host atom joins the host. A relaxation volume is by how much the defect would swell the crystal at a fixed shape (which the bulk modulus also assumes), from the cell's pressure. The strain energy is roughly what that swelling would take off the solution energy, and hasn't been taken off. A route's highest saddle includes the making of any vacancy, and so is its activation energy in equilibrium, along its easiest direction. Routes and sites that aren't listed aren't compared, and may be lower.", "known_errors": "These solution energies haven't been checked against measurements. In metals, solutes' activation energies by vacancies were on average 6% off the measured ones, and their differences 74%. That misses our mark for the differences. In tests, a final mesh 1.6 times as dense moved 9 solution energies by 0.03 eV on average (0.9% of their size, and 0.06 eV at most). Cells of twice the size moved 15 solution energies by 0.05 eV on average (1.4% of their size, and 0.19 eV at most). VASP in our DFT code's place moved 9 solution energies by 0.01 eV on average (0.3% of their size, and 0.03 eV at most).", "host": {"name": "Ru", "structure": "hexagonal close-packed", "space_group": "P6_3/mmc (194)", "r²SCAN lattice constants, Å": [2.704, 2.704, 4.263], "r²SCAN bulk modulus, GPa": 338, "supercell": "96 sites, at least 10.82 Å from their images"}, "sites": {"on the Ru site": {"solution energy, eV": {"r²SCAN": -0.7, "PBEsol": -0.54, "RPBE": -0.57, "optB86b-vdW": -0.63}, "agreement": "r²SCAN, PBEsol, RPBE and optB86b-vdW put it from -0.70 to -0.54 eV, a spread of 23% of r²SCAN's value.", "in r²SCAN": {"guest's nearest atoms' distances, Å": {"Ru": [2.7, 2.7, 2.7, 2.7, 2.7, 2.7, 2.76, 2.76, 2.76, 2.76, 2.76, 2.76]}, "guest's Bader charge, e": 1.61, "guest's Bader volume, Å³": 11.2, "guest's moment, μB": 0.0, "relaxation volume, Å³": 6.3, "those distances in the perfect crystal, Å": {"Ru": [2.64, 2.64, 2.64, 2.64, 2.64, 2.64, 2.7, 2.7, 2.7, 2.7, 2.7, 2.7]}, "guest's distance from the site, Å": 0.0, "largest move of a host atom, Å": 0.06, "strain energy of the fixed cell, eV": 0.03, "atoms around the guest (x y z from it, Å)": "Ru -1.38 -0.80 -2.18; Ru 1.38 -0.80 -2.18; Ru 0.00 1.60 -2.18; Ru 1.38 -0.80 2.18; Ru -1.38 -0.80 2.18; Ru 0.00 1.60 2.18; Ru 1.37 -2.39 0.00; Ru -2.76 0.01 0.00; Ru 1.38 2.39 0.00; Ru 2.76 0.01 0.00; Ru -1.39 2.39 0.00; Ru -1.37 -2.39 0.00"}}}, "compared": {"each route's highest saddle over the guest on its lowest site, eV": {"by vacancies": {"r²SCAN": 4.75, "PBEsol": 5.02, "RPBE": 4.39, "optB86b-vdW": 4.79}}}, "run_times": ["r²SCAN relaxation of the perfect supercell, in our DFT code (96 atoms): 94 s on 16 vCPUs (AMD EPYC).", "r²SCAN single points at the full cutoff, on the fine mesh with a search for lower electronic states, and on the coarse mesh, in our DFT code, 2 runs (96 atoms): 882 to 1,452 s each on 16 vCPUs (AMD EPYC, Intel Xeon).", "single points in PBEsol, RPBE, optB86b-vdW, in our DFT code, 2 runs (96 atoms): 190 to 439 s each on 8 vCPUs (AMD EPYC).", "relaxations of a reference crystal or molecule in each functional, in our DFT code, 4 runs (2 atoms): 6 to 24 s each on 8 vCPUs (AMD EPYC).", "a search for single sites' forms with the learned potential PET-OMat-S 1.0, which only proposes structures (96 atoms): 30 s on 4 vCPUs (Intel Xeon).", "r²SCAN relaxations of one site, in our DFT code (96 atoms): 163 s on 8 vCPUs (AMD EPYC)."]}